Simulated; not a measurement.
{"molecule": "MoCl5", "what": "The cross section and rate for the ionisation of molybdenum pentachloride by electrons, with its polarisability, in the gas", "formula": "Cl5Mo", "about": "Each species is calculated as one molecule in vacuum, in its lowest form found. Molecules are chosen to fill series, and some have never been made.", "series": ["The ions of MCl5, in the gas", "The ions of MoCl4X, in the gas", "The ions of MoX5, in the gas", "The ions of MoH₅₋ₙClₙ, in the gas", "The ions of MoMe₅₋ₙClₙ, in the gas", "The ions of MoF₅₋ₙClₙ, in the gas", "The ions of MoClₙ, in the gas", "The ions of MoCl₅₋ₙBrₙ, in the gas", "The ions of MoCl₅₋ₙIₙ, in the gas"], "method": {"structure": "The lowest form found of the neutral, a doublet, from starts that the learned potential OrbMol-v2 proposed. It was relaxed in ωB97X-D3(BJ), in PySCF.", "cross_section": "The binary-encounter-Bethe (BEB) model of Kim and Rudd (Phys. Rev. A 50, 3954), a formula with no fitted constant, on the binding and kinetic energies of Hartree–Fock orbitals from PySCF 2.15.1. Those are in def2-TZVP. The level with the largest share (46%) of the orbital that ωB97X-D3(BJ)'s ion lacks is moved to ωB97M-V's vertical ionisation energy, as is any that lies above that, and the others keep Hartree–Fock's energies, which are often too deep. The rates depend strongly on those levels, so they're rougher than the peak. It's the total over all the ions that a collision gives, but leaves out excitation followed by autoionisation. Orbitals of like energies are listed together. Atoms beyond Ne have that basis uncontracted, and SBKJC core potentials, after Huo and Kim (Chem. Phys. Lett. 319, 576). Ionisation from those cores is left out.", "on_G₀W₀'s_levels": "The same sum, on ωB97X-D3(BJ)'s orbitals in that basis, with their binding energies from PySCF's G₀W₀ (density-fitted, by analytic continuation), and with no level moved. Each estimates a band of the photoelectron spectrum, without spin–orbit coupling, though beyond about 20 eV a real band often breaks up into satellites. Levels that DFT puts deeper than 40 eV only keep DFT's energies, and are marked so. A level's make-up is Löwdin's, in the free atoms' orbitals. Each spin has levels of its own, which only roughly stand for the ion's multiplets.", "dipole_and_polarisability": "ωB97M-V without its VV10 term, in PySCF, with all electrons in x2c-TZVPPall and diffuse functions. The polarisability is the electronic part alone, from the dipole in small static fields."}, "checks_against_measurements": ["On 1 measured peak cross section of a transition metal's compound, BEB on Hartree–Fock's levels is off by 0.30 Å² (2.0%), but that is too few to judge. BEB on G₀W₀'s levels is off by 9.7%.", "The rates, and the cross sections away from the peak, aren't checked.", "On 23 measured first photoelectron bands of transition metals' compounds (mostly closed shells), G₀W₀ is off by a mean of 0.25 eV (2.6%) and at most 0.7 eV, which passes the limit of 5% that was set beforehand. Their deeper levels aren't checked.", "On 16 measured polarisabilities (of hydrides, halides, three metallocenes and OsO4), ωB97M-V is off by a mean of 0.31 Å³ (3.6%), which passes the limit of 6% that was set beforehand, as do its trends. It had no case like this one, so this counts as unchecked."], "doubts": ["Some of these results are doubtful; see the notes after them."], "vertical_ionisation_energy_eV": {"ωB97M-V": 9.56, "PBE0-D3(BJ)": 9.25, "r²SCAN-D4": 8.87, "B2GP-PLYP-D3(BJ)": 8.86, "CCSD(T)": 9.17}, "Hartree–Fock_orbitals_[binding_eV,kinetic_eV,electrons]": [[11.9, 26.3, 1], [12.0, 33.7, 1, "moved to the ionisation energy"], [12.3, 25.6, 3], [12.6, 35.1, 1], [12.7, 25.4, 4], [12.9, 24.8, 1], [13.4, 23.8, 2], [14.4, 22.5, 3], [14.7, 23.6, 3], [15.3, 21.5, 1], [15.8, 23.7, 3], [15.9, 25.0, 1], [16.1, 29.4, 4], [16.8, 30.7, 2], [17.9, 41.1, 1], [29.5, 16.1, 4], [30.4, 16.1, 4], [31.3, 15.8, 2], [54.7, 50.7, 2], [56.5, 50.6, 2], [57.7, 50.6, 2], [88.0, 33.3, 2]], "BEB_cross_section_Å²": {"10 eV": 0.0306, "12 eV": 0.183, "15 eV": 1.66, "20 eV": 6.11, "30 eV": 12.2, "50 eV": 17.3, "70 eV": 18.4, "100 eV": 17.8, "200 eV": 14.1, "500 eV": 8.18, "1000 eV": 4.94}, "its_peak": {"eV": 74, "Å²": 18.4}, "BEB_rate_coefficient_for_Maxwellian_electrons_m³_per_s": {"kT = 2 eV": {"value": 2.5e-16, "with_the_methods'_highest_and_lowest_ionisation_energies": [2.5e-16, 3e-16]}, "kT = 3 eV": {"value": 2.6e-15, "with_the_methods'_highest_and_lowest_ionisation_energies": [2.6e-15, 2.8e-15]}, "kT = 5 eV": {"value": 2.1e-14, "with_the_methods'_highest_and_lowest_ionisation_energies": [2.1e-14, 2.1e-14]}, "kT = 10 eV": {"value": 1.2e-13, "with_the_methods'_highest_and_lowest_ionisation_energies": [1.2e-13, 1.2e-13]}}, "on_G₀W₀'s_levels": {"G₀W₀_levels_[binding_eV,kinetic_eV,electrons,make-up]": [[9.6, 47.9, 1, "54% Cl 3p, 45% Mo 4d"], [10.9, 26.7, 1, "99% Cl 3p"], [11.3, 27.1, 3, "97% Cl 3p"], [11.5, 24.6, 3, "99% Cl 3p"], [11.7, 26.0, 3, "99% Cl 3p"], [12.3, 24.1, 2, "99% Cl 3p"], [13.2, 23.4, 6, "97% Cl 3p"], [13.9, 22.9, 1, "75% Cl 3p, 24% Mo 4d"], [14.3, 24.7, 4, "77% Cl 3p"], [14.5, 30.8, 4, "62% Cl 3p, 32% Mo 4d"], [14.5, 31.3, 1, "50% Mo 4d, 49% Cl 3p"], [15.1, 31.5, 2, "66% Cl 3p, 28% Mo 4d"], [24.8, 16.3, 4, "92% Cl 3s"], [25.5, 16.2, 4, "90% Cl 3s"], [26.2, 15.9, 2, "86% Cl 3s"], [48.8, 50.4, 2, "98% Mo 4p", "DFT's"], [50.0, 50.3, 4, "98% Mo 4p", "DFT's"], [76.9, 33.4, 2, "98% Mo 4s", "DFT's"]], "BEB_cross_section_Å²": {"10 eV": 0.0231, "12 eV": 0.44, "15 eV": 3.08, "20 eV": 8.64, "30 eV": 15.7, "50 eV": 21.0, "70 eV": 21.9, "100 eV": 20.9, "200 eV": 16.2, "500 eV": 9.32, "1000 eV": 5.6}, "its_peak": {"eV": 69, "Å²": 21.9}, "BEB_rate_coefficient_for_Maxwellian_electrons_m³_per_s": {"kT = 2 eV": 4.3e-16, "kT = 3 eV": 4.1e-15, "kT = 5 eV": 2.9e-14, "kT = 10 eV": 1.6e-13}, "agreement": "Its first level, at 9.58 eV, is within 1% of ωB97M-V's vertical ionisation energy without its spin–orbit shift. Its peak is 19% above that on Hartree–Fock's levels, and its rate at kT = 3 eV is 57% above theirs."}, "in_ωB97M-V": {"dipole_moment_D": 1.14, "mean_polarisability_Å³": 18.4}, "atoms_in_ωB97X-D3(BJ)_Å": "Mo 0.000 0.000 0.000; Cl -1.696 -0.020 -1.442; Cl -1.310 -1.218 1.412; Cl 0.144 1.538 1.603; Cl 1.560 -1.524 -0.160; Cl 1.038 1.484 -1.384", "notes_on_the_results": {"doubts": ["ωB97M-V is 0.39 eV from CCSD(T) for the vertical ionisation energy, so the main value is unsure.", "CCSD(T) is unsure, since its triples move it by 0.68 eV for the vertical ionisation energy."]}, "run_times": ["ωB97X-D3(BJ) relaxations of a neutral species, with its vibrations, and its single points in four functionals and with spin–orbit coupling, and its ions at that structure, its Hartree–Fock orbitals and its dipole in small fields, in PySCF (6 atoms): 1,375 s on 8 vCPUs (Intel Xeon).", "ωB97X-D3(BJ) single points of a neutral and its cation, with the neutral's Hartree–Fock orbitals and G0W0 levels, in PySCF (6 atoms): 279 s on 4 vCPUs (Intel Xeon)."]}